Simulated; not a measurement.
{"formula": "Y2GeRuO8", "space_group": "C2", "property": "band gap and magnetic moments under pressure", "method": {"name": "r²SCAN, from cells of slightly less and more volume with the shape and atoms relaxed, at 0 K", "program": "dft", "known_error": "In our tests of r²SCAN on nine mostly stiff crystals without moments, the gap's dE/d ln V was on average 1.0 eV from the measured one and its dE/dP 7 meV per GPa, though a soft crystal's error per GPa can be many times that, and those tests say nothing of a magnet's slopes."}, "notes": ["The remaining notes are on the crystal's structure and ground state.", "r²SCAN can choose the wrong magnetic order, or give one to a crystal that really has none."], "caution": "Some of these results are doubtful; see the notes after them.", "values": {"gap_slope_with_pressure_meV_per_GPa": -1.5, "gap_slope_with_log_volume_eV": 0.24, "least_direct_gap_slope_with_log_volume_eV": 0.26, "log_moment_slope_with_log_volume": 0.11, "hydrostatic_bulk_modulus_GPa": 160}, "structure": {"cell": {"a": 6.92, "b": 11.075, "c": 4.92, "beta": 131.24}, "sites": [["Y", "2a", 0, 0, 0], ["Y", "2b", 0, 0.2653, 0.5], ["Ge", "2a", 0, 0.5118, 0], ["Ru", "2b", 0, 0.724, 0.5], ["O", "4c", 0.1434, 0.8337, 0.4064], ["O", "4c", 0.1571, 0.4247, 0.9], ["O", "4c", 0.2183, 0.5976, 0.4112], ["O", "4c", 0.2259, 0.1712, 0.0533]], "relaxed_in": "r²SCAN", "starting_structure": "a guess, made by putting other elements into another crystal's structure, and relaxing or resizing it with learned potentials"}, "ground_state": {"method": "r²SCAN", "program": "dft", "energy_above_hull_meV_per_atom": 18, "band_gap_eV": 0.64, "magnetic_order": "antiferromagnetic"}, "notes_on_the_results": {"notes": ["With 2% less and more volume (steps of 0.02 in ln V), and the shape and atoms relaxed, in the same magnetic order, the pressure changes by +3.35 and −3.04 GPa, which is a bulk modulus of 160 GPa. Each 1% of volume changes a by 0.30%, b by 0.43% and c by 0.29%, and the angles too.", "The r²SCAN gap changes by −4 meV when squeezed and by +6 meV when stretched, so dE/d ln V is 0.24 eV and dE/dP is −1.5 meV per GPa.", "The least direct gap changes by −4 meV when squeezed and by +6 meV when stretched, so its dE/d ln V is 0.26 eV and its dE/dP is −1.6 meV per GPa.", "The integral of the spin density's size, which is 0.17 μB per atom, changes by −0.22% when squeezed and by +0.23% when stretched, so d ln m/d ln V is 0.11.", "In this method a strain lowers the structure's energy, so it is mechanically unstable, and these results are for it with its symmetry kept.", "A slope of under 1 eV in the volume is within the method's error, so even its sign is unsure.", "The remaining notes are on the crystal's structure and ground state.", "Without a U, the gap in r²SCAN of a compound with moments on an open d shell can be several times too narrow.", "The ground state leaves out spin–orbit coupling, which is strong on Ru, and can change or remove the moments, and with them the order and any gap."]}, "run_times": {"this_property": ["r²SCAN relaxation in a fixed cell, 7 runs (24 atoms, 144 k-points, spin-polarised): from 56 s (2 steps) to 2.1 min (7 steps) on 16 vCPUs (AMD EPYC), summing to 11 min.", "r²SCAN single point with band energies, 3 runs (24 atoms, 144 k-points, spin-polarised): from 42 s to 50 s (both of those: bands at 57 k-points) on 16 vCPUs (AMD EPYC), summing to 2.3 min.", "Together these used 3.4 vCPU-hours."]}}